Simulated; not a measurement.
{"formula": "Ni8SiAs2", "space_group": "C2/m", "property": "optical response and colour of a metal", "method": {"name": "r²SCAN", "program": "dft", "known_error": "In our tests on 21 metals, its reflectance near 633 nm missed the measured one by 4 percentage points in the median, but by 19 to 28 in copper, TiN and AuAl₂, and in an earlier test by 38 in VN."}, "notes": ["The spectrum is that of independent particles, without local fields or spin–orbit coupling. The free electrons' damping isn't calculated, but taken as 0.1 eV. The transitions between bands are smeared by 0.1 eV, and their lifetimes, which would smooth peaks and dips, are left out.", "A reflectance is a flat surface's at normal incidence, and the colour is that of its mirror reflection in daylight. They and ε are means over polarisations. The film is free-standing and has that mean ε, and the sunlight is AM1.5G. The sphere is far smaller than the wavelength, and a value for a range is a mean over photon energy.", "The lowest plasmon is taken as the first energy at which ε₁ rises through zero with an ε₂ under 2, or under 5 if that zero is sharp. The strongest peak of energy loss can lie far higher. Over 8 eV ε₁ often grazes zero, so the plasmon can be many eV wide, and another zero could have counted. Its energy hasn't been tested against measurement."], "structure": {"cell": {"a": 12.734, "b": 3.75, "c": 5.793, "beta": 114.87}, "sites": [["Ni", "4i", 0.0878, 0, 0.4426], ["Ni", "4i", 0.1695, 0, 0.9353], ["Ni", "4i", 0.3184, 0, 0.73], ["Ni", "4i", 0.4709, 0, 0.1951], ["Si", "2a", 0, 0, 0], ["As", "4i", 0.3222, 0, 0.3285]], "relaxed_in": "r²SCAN", "starting_structure": "a calculated one from the Alexandria database"}, "values": {"unscreened_plasma_energy_of_free_electrons_eV": 3.42, "least_unscreened_plasma_energy_over_polarisations_eV": 2.72, "polarisation_of_plasmon_and_onset": "in the direction in which the crystal conducts best", "lowest_plasmon_eV": 19.5, "interband_onset_eV": null, "reflectance_percent": {"450 nm": 44, "550 nm": 54, "633 nm": 57, "650 nm": 58}, "permittivity_at_633_nm": {"ε1": -4.4, "ε2": 18}, "interband_ε2": {"0.5 eV": 86, "0.75 eV": 48, "1 eV": 35, "1.25 eV": 31, "1.5 eV": 27, "2 eV": 17, "3 eV": 10, "5 eV": 7.8}, "plasmonic_quality_−ε1/ε2_at_633_nm": 0.24, "colour_CIELAB": {"L*": 78, "a*": 1, "b*": 9, "C*": 9}, "sunlight_absorbed_by_an_opaque_piece_percent": 41, "daylight_through_a_10_nm_film_percent": 30, "width_of_hyperbolic_range_eV": 0.0, "absorption_of_a_small_sphere_in_water_um2_per_um3": {"400 to 700 nm": 19, "700 to 1350 nm": 5.0}, "mean_interband_ε2_from_800_to_2500_nm": 42}, "ground_state": {"method": "r²SCAN", "program": "dft", "energy_above_hull_meV_per_atom": 36, "magnetic_order": "none"}, "notes_on_the_results": {"notes": ["The free electrons' plasma energy is 3.42 eV (3.7 along b, 3.7 at 10° from c and 2.7 nearly perpendicular to the bc plane). The plasmon is given for light polarised in the direction in which the crystal conducts best. That polarisation's ε₁ first rises through zero at 3.06 eV, but with an ε₂ of 10 that is too damped to count as a plasmon. The lowest zero that is sharp, or has little loss, is the plasmon at 19.50 eV.", "For light polarised in the direction in which the crystal conducts best, the ε₂ of the transitions between bands is already over 1 at 0.3 eV, the lowest energy that is looked at, so no onset is given. A clear window, in which it stays under 1 just above the plasmon, is looked for only where the plasmon lies under 5 eV.", "At 633 nm, depending on the polarisation, the reflectance runs from 56 to 59%, a contrast of 3 points.", "The absorption of a small sphere of it in water has no strong, clear peak between 0.5 and 5 eV, but rises to 52 μm² per μm³ by 5 eV. The sphere's plasmon needs ε₁ near −3.5 and a small ε₂.", "From 7.26 eV to 8 eV, the highest that is looked at, ε₁ is negative for one polarisation and positive for another, and that is the widest of several such stretches. But to count as hyperbolic it has to be larger in size than ε₂ in both, and no such range is 0.05 eV wide. Within that stretch it comes nearest at 7.84 eV, where ε is −0.35 + 6.0i at 5° from a and 0.39 + 6.7i nearly perpendicular to the ab plane."]}, "run_times": {"this_property": ["r²SCAN single point with independent-particle optics (11 atoms, 480 k-points, 240-point k-mesh for the optics, 172 bands, k·p interpolation between the k-points): 58 s on 16 vCPUs (AMD EPYC)."]}}